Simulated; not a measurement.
{"formula": "Ba4Zr3O10", "space_group": "I4/mmm", "property": "point defect", "of": {"defect": "Ba on Zr's site", "site": ["Zr", "4e", 0, 0, 0.1399]}, "method": {"name": "r²SCAN supercell at one k-point, searched from several starting structures in PBEsol, relaxed in VASP, given its energies by single points in our DFT code, corrected for its size, and set against HSE06's band edges", "program": "VASP 6.6.1 for the supercells' structures, with our DFT code for their energies, our DFT code for the band edges and the permittivity, and pydefect 0.10.1 for the correction", "known_error": "This sort of defect wasn't checked systematically, but donors' levels deeper than 0.1 eV were 0.4 eV from measured ones on average, and anion vacancies' 0.6 eV; formation energies were 0.5 eV off for Schottky and Frenkel pairs, nearly all in halides, and a like calculation of neutral oxygen vacancies was 0.8 eV off. All those tests but the oxygen vacancies' had VASP's energies for the supercells, and not our DFT code's. The cells weren't relaxed again in our DFT code, which would usually change the energies only slightly."}, "notes": ["The remaining notes are on the crystal's structure and ground state.", "The gap in r²SCAN is typically 20 to 30% too narrow, by our tests."], "caution": "Some of these results are doubtful; see the notes after them.", "values": {"host_band_gap_eV": 4.69, "stable_charges": [0, -2], "further_charges_may_be_stable": true, "transition_levels": [{"charges": "0/-2", "above_valence_band_eV": 1.82, "below_conduction_band_eV": 2.87}], "formation_energy_with_fermi_level_at_valence_band_top_eV": {"0": 3.79, "-2": 7.42}, "formation_energy_with_fermi_level_in_mid_gap_eV": 2.74, "growth_for_these_energies": {"favours_the_defect": "most", "chemical_potentials_from_elements_at_0_K_eV": {"Ba": -4.6, "Zr": -10.08}, "in_equilibrium_with": ["O₂ gas at 1000 K and 1 bar", "solid Ba₃Zr₂O₇ from the Materials Project"]}, "opposite_growth": {"chemical_potentials_from_elements_at_0_K_eV": {"Ba": 0.0, "Zr": -0.82}, "in_equilibrium_with": ["elemental Ba", "solid BaZrO₃ from the Materials Project"], "adds_to_formation_energy_eV": 4.66}}, "structure": {"cell": {"a": 4.204, "c": 30.258}, "sites": [["Ba", "4e", 0, 0, 0.2963], ["Ba", "4e", 0, 0, 0.4311], ["Zr", "2a", 0, 0, 0], ["Zr", "4e", 0, 0, 0.1399], ["O", "4c", 0, 0.5, 0], ["O", "4e", 0, 0, 0.0695], ["O", "4e", 0, 0, 0.2089], ["O", "8g", 0, 0.5, 0.139]], "relaxed_in": "r²SCAN", "starting_structure": "a calculated one from the Alexandria database"}, "ground_state": {"method": "r²SCAN", "program": "our DFT code", "energy_above_hull_meV_per_atom": 0, "magnetic_order": "none"}, "notes_on_the_results": {"notes": ["Charges from +2 to −2 were calculated, in a supercell of 85 atoms whose images lie 9.4 Å apart. There, at one mean-value k-point, away from Γ, VASP relaxed 20 defect structures with PBEsol, and then, with r²SCAN, the best at each charge that the defect held. A relaxation stops, often at its first step in the second functional, once it is predicted to gain under 4 meV more in the first or 8 meV in the second, and that gain is counted. One that runs out of steps may have up to 50 meV left. The size correction (after Kumagai and Oba) uses a static permittivity of 28 to 47 by axis. Of two sites it is on the one that is lowest at a charge of −2, by 0.13 eV in PBEsol. Its other charges were started only there, and on another site its levels may differ.", "Aligned by the mean electrostatic potential, HSE06's valence-band top lies 0.72 eV below r²SCAN's, and its conduction-band bottom 0.28 eV above r²SCAN's, whose gap is 3.69 eV with the supercell's settings. Unless it is said below, a deep level stays put while those edges move, so its depth changes by that edge's shift.", "The formation energies and levels are from single points in our DFT code with r²SCAN, at the same k-point, on the structures that VASP relaxed: the perfect cell's and the defect's at charges of +2, +1, 0, −1 and −2, and also as the trapped hole distorts it. The elements' energies are our DFT code's too, as the chemical potentials are. The structures, the spins, the orbitals that decide which states count and the relaxation that follows a capture are VASP's. So are r²SCAN's own gap and band edges above.", "The level (0/−2) takes more than one electron at once, but there the charge −1 lies 0.08 eV higher with its hole self-trapped (and its self-interaction taken out), so near that a negative U isn't shown.", "At a charge of −2, it has 6 O at 2.41 to 2.56 Å, where Zr had 6 O at 2.09 to 2.13 Å, and lies 0.3 Å off the site, and 2 O atoms have moved 0.8 to 1.1 Å off their sites. At a charge of 0, it has 6 O at 2.43 to 2.87 Å, where Zr had 6 O at 2.09 to 2.13 Å, and lies 0.7 Å off the site, and one O atom has moved 1.9 Å away from the defect's site, and two O have formed a bond of 1.49 Å. At a charge of +1, with one unpaired electron and 61% of the atoms' spin on one O, it has 6 O at 2.40 to 2.81 Å, where Zr had 6 O at 2.09 to 2.13 Å, and lies 0.5 Å off the site, and one O atom has moved 1.8 Å away from the defect's site, and two O have formed a bond of 1.50 Å. At a charge of +2, it has 6 O at 2.43 to 2.66 Å, where Zr had 6 O at 2.09 to 2.13 Å, and lies 0.6 Å off the site, and one O atom has moved 1.7 Å away from the defect's site, and two O have formed a bond of 1.50 Å.", "The following capture's numbers are only for information, and aren't settled, since one of its two states is never stable. At a charge of −1 the defect can capture an electron from the conduction-band bottom, which frees 2.95 eV. The atoms then move, by 6.7 amu^½ Å in mass-weighted distance, and give 1.50 eV to phonons, so the emission peaks at 1.45 eV. Of that relaxation, 0.38 eV is the correction for the cell's size, mostly for the ions' polarisation beyond it. The motion and its forces are only those within the cell. By the forces that set off that motion, the phonons' mean energy is 54 meV, and so the Huang–Rhys factor is 28. That makes the band 0.67 eV wide at half its height in the cold, and 0.76 eV at 300 K. The two states' parabolas cross 0.35 eV up, which is the classical barrier to capture without light. Any error in HSE06's gap passes into these energies. This capture is at the level (−1/−2), 1.73 eV above the valence-band top and 2.95 eV below the conduction-band bottom. That isn't among the levels above, since the state at a charge of −1 misses being stable by 0.08 eV where it comes nearest. In that state the hole traps itself. It is shared by two O, which close from 2.65 to 2.21 Å and hold 50% and 36% of its orbital.", "At a charge of +1, but for the move of the valence-band top to HSE06's, holes are bound hardly more deeply than in the perfect crystal, if at all, and may lie on the host. So that charge isn't counted. Whether a charge more positive than 0 is stable isn't known, since that turns on an energy that this method can't give.", "These numbers aren't settled, and are only for information. With the Fermi level at the valence-band top, the formation energy came out at 1.84 eV at a charge of +2 and 2.77 eV at +1. Counted from the valence-band top, the runs put the level (+2/+1) at 0.93 eV and the level (+1/0) at 1.02 eV.", "With the Fermi level at the valence-band top, the formation energy is 5.69 eV at a charge of −1. By these runs that charge is never stable.", "O₂ is taken as no richer than at 1000 K and 1 bar, and all else is at 0 K. With the Fermi level less than 0.97 eV below the conduction-band bottom its energy is below zero, so it would form until it had pushed the Fermi level back. The supercell's shape and volume were held, and the strain around this Ba reaches its images, so the formation energies may be too high or too low.", "This Ba has no valence electron left to give once the defect's charge is −2, so at 0 and +2 the further holes are on the host's atoms. Only the nearest neighbours are listed, so longer bonds may be left out. HSE06 often makes so wide a gap too narrow, by a few tenths of an eV or, in the widest, by over 2 eV, so levels may lie further from one edge or both than is given, and one just inside the true gap may be missed. The edges' error also passes into the formation energies of charged states, and of those with a shallow or localised carrier."]}, "run_times": {"this_property": ["Our DFT code, r²SCAN single point, 8 runs: from 16 s (17 atoms, 49 k-points) to 2.8 min (85 atoms, 1 k-point, spin-polarised, charged cell) on 4 vCPUs (Intel Xeon), summing to 11 min.", "Our DFT code, HSE06 single point with band energies (17 atoms, 25 k-points, bands at 3 k-points): 31 s on 16 vCPUs (AMD EPYC).", "Our DFT code, r²SCAN single point with band energies (17 atoms, 81 k-points, bands at 4 k-points): 5 s on 16 vCPUs (AMD EPYC).", "Our DFT code, r²SCAN single point with band energies (17 atoms, 81 k-points, bands at 15 k-points): 33 s on 4 vCPUs (Intel Xeon).", "Our DFT code, r²SCAN DFPT Γ-point phonons, permittivity and Born charges with their ground state (17 atoms, 49 k-points, further k-points of its own for the field's response): 30 s on 16 vCPUs (AMD EPYC).", "pydefect, finite-size charge corrections, 35 runs: 2 to 8 s each on 4 vCPUs, summing to 2.0 min.", "Its runs, timed or not, include those on the perfect crystal, and any on an element, but not those behind its hull of competing phases."]}}